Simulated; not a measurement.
{"formula": "Rb2LiRuCl6", "space_group": "P-3m1", "property": "magnetic ground state among collinear orders", "method": {"name": "r²SCAN+rVV10", "program": "dft", "known_error": "On insulators without a U in our tests, it told rightly whether a magnet has a net moment or is an antiferromagnet in 124 of 135, missed measured ordered moments by 0.4 μB on average, and gave an order to 9 of 22 that really have none. Its competing phases and elements may have used any of our builds. Put on one zero, their energies agreed within 0.13 meV per atom in nine of ten, but about one magnetic run in fifty ended in another state."}, "notes": ["The moments are spins alone, and a site's is that within a sphere whose radius is about 0.4 of its atom's shortest bond. That holds only a third to three quarters of a 4d or 5d ion's spin.", "Without a U, the gap in r²SCAN+rVV10 of a compound with moments on an open d shell can be several times too narrow."], "caution": "Some of these results are doubtful; see the notes after them.", "values": {"magnetic_order": "antiferromagnetic", "kind_of_order_is_decided_in_this_method": false, "net_moment_μB_per_formula_unit": 0.0, "site_moments_μB": {"Ru": [0.73, -0.73]}, "list_of_orders_from_another_structure_or_filling": [{"order": "the ground state's order (spins opposed in all of the Ru–Ru pairs at 5.89 Å and 2/3 at 6.90 Å)", "energy_meV_per_magnetic_atom": -111}, {"order": "spins opposed in none of the Ru–Ru pairs at 5.89 Å and 2/3 at 6.90 Å", "energy_meV_per_magnetic_atom": -103}, {"order": "parallel spins", "energy_meV_per_magnetic_atom": 0}, {"order": "spins opposed in all of the Ru–Ru pairs at 5.89 Å and none at 6.90 Å", "energy_meV_per_magnetic_atom": 8.8}]}, "structure": {"cell": {"a": 6.907, "c": 5.912}, "sites": [["Rb", "2d", "1/3", "2/3", 0.2604], ["Li", "1a", 0, 0, 0], ["Ru", "1b", 0, 0, 0.5], ["Cl", "6i", 0.1616, 0.8384, 0.7337]], "relaxed_in": "r²SCAN+rVV10", "starting_structure": "a calculated one from the Materials Project"}, "ground_state": {"method": "r²SCAN+rVV10", "program": "dft", "energy_above_hull_meV_per_atom": 0}, "notes_on_the_results": {"notes": ["By their coarse meshes of k-points, the list's energies can be several meV off.", "The magnetic order is undecided, since the lowest states are too close to rank with confidence. One of them has a net moment of 1.0 μB per formula unit, and the values are for another. Spins are opposed in all of the Ru–Ru pairs at 5.91 Å and in 2/3 at 6.91 Å. The spins form alternating (011) layers, 4.2 Å apart.", "This is the lowest state found from seven collinear starts. The list's distances and energies, per Ru, are from rougher runs with fewer k-points, on the structure to which parallel spins first relaxed. With the two compared states relaxed and with the full k-points, this state lies 0.4 meV per Ru below parallel spins. The list leaves out the state without moments, which lies at +162. In the list, the states at 0 and +8.8 are metals.", "The starting structure's symmetry leaves electrons in a partly filled degenerate level, which this order's lower symmetry splits. Parallel spins weren't found with the same distortion, so the small difference between the two may hold more than a coupling of the spins.", "In its magnetic order, a distortion strains the crystal by up to 0.9% and shifts atoms by up to 0.04 Å, which is averaged out in the structure that is given.", "The list is from before parallel spins gained 116 meV per Ru, so its differences hold much of that gain, and aren't couplings of the spins.", "The ground state leaves out spin–orbit coupling, which is strong on Ru, and can change or remove the moments, and with them the order and any gap."]}}